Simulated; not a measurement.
{"formula": "InGaP2", "space_group": "I-42d", "property": "self-trapping of a carrier as a small polaron", "of": {"carrier": "hole"}, "method": {"name": "r²SCAN supercell at one k-point, searched from several distortions in PBEsol, with the carrier's self-interaction avoided by taking its energy from an orbital of the distorted, neutral cell and its forces from a run with a twentieth of it", "program": "VASP 6.6.1, with our DFT code for the permittivities", "known_error": "In 34 cases in oxides and halides, of which only three were free holes, it agreed with measurement on whether a carrier traps itself."}, "notes": ["A starting distortion around a single atom was calculated for P and In, and for no other element.", "The remaining notes are on the crystal's structure and ground state.", "The gap in r²SCAN is typically 20 to 30% too narrow, by our tests."], "caution": "The crystal's structure or ground state is in some doubt; see the notes after the results.", "values": {"trapping_energy_eV": 0.0}, "structure": {"cell": {"a": 5.69, "c": 11.279}, "sites": [["In", "4a", 0, 0, 0], ["Ga", "4b", 0, 0, 0.5], ["P", "8d", 0.2771, 0.25, 0.125]], "relaxed_in": "r²SCAN", "starting_structure": "a calculated one from the Alexandria database"}, "ground_state": {"method": "r²SCAN", "program": "our DFT code", "energy_above_hull_meV_per_atom": 12, "magnetic_order": "none"}, "notes_on_the_results": {"notes": ["The supercell has 48 atoms, and its images lie 10.6 Å apart. In that cell, at one mean-value k-point, away from Γ, VASP relaxed two starting distortions with PBEsol, in which none bound the hole, and then the likeliest of them with r²SCAN. In r²SCAN, at that k-point, the undistorted cell's highest filled orbital is 71% on P, 15% on In and 15% on Ga, counting only what lies within spheres about the atoms.", "No self-trapped hole was found. From the likeliest starting structure it spread too far to count as localised in both functionals, even when the forces that it exerts on the atoms were artificially increased. So the trapping energy is given as 0. A large polaron, wider than the cell, isn't ruled out.", "The remaining notes are on the crystal's structure and ground state.", "Learned potentials relaxed some other structures of this formula and put them higher, and DFT didn't calculate them, so one may still be lower."]}, "run_times": {"this_property": ["Our DFT code, r²SCAN single point (8 atoms, 75 k-points): 7 s on 4 vCPUs (AMD EPYC).", "Our DFT code, r²SCAN DFPT Γ-point phonons, permittivity and Born charges with their ground state (8 atoms, 75 k-points, 8×8×8 k-mesh for the density and further k-points of its own for the field's response): 34 s on 16 vCPUs (AMD EPYC)."]}}